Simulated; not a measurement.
{"material": "Fm-3m Au(111) on I4/mmm ZrH₂(101)", "family": "joints between two conductors", "design": {"substrate": "ZrH2", "film": "Au", "fit": 1}, "method": "One abrupt interface between two stoichiometric slabs in vacuum, at 0 K, with the film strained to the substrate. Indices are on the axes of each space group's standard setting. Each crystal was relaxed beforehand in r²SCAN+rVV10 in VASP. The learned potential PET-MAD ranked its faces and endings, and with D3 chose the arrangement, and but for magnetic metals and some other magnets set the film's thinning and inner displacements and each slab's far face, which DFT holds as they are. r²SCAN+rVV10 in our DFT code (PAW, 480 eV, dipole correction) relaxed up to 6 Å on each side of the interface, and the same atoms of each slab alone, for up to three pairs of endings. The values are those of the pair with the highest work of separation less the cost of its two cuts, which is the potential's less what the bare slabs gain in DFT.", "check_against_measurements": {"summary": "The works were compared with published values for 30 pairs. The 6 pairs of solid elements, whose values rest on estimated surface energies, were 0.27 J/m² off (root mean square), but the 24 of a metal on a carbide, nitride or boride, mostly measured as liquid drops and then raised by 28% (the median by which the solid metals' calculated surface energies exceed their liquids' measured surface tensions), were 1.3 J/m² too high on average, and their differences hardly beat predicting none (1.15 against 1.26 J/m²). The work functions of 41 faces, nearly all of elements, were 0.31 eV off, and 0.11 eV too low on average. Works between other compounds, and the distance, are unchecked. About a fifth of the library was added after this comparison: most of its magnets, ordered alloys and semimetals, every crystal of over 24 atoms, and those with Pr, Nd or a noble gas.", "properties": {"work of separation": {"bar": "missed, with an error in a change of 1.18 J/m², against a bar of 0.45 and 1.44 for predicting no change", "least_change_taken_as_resolved": "1.45 J/m²"}, "contact potential": {"bar": "missed, with an error in a change of 0.41 eV, against a bar of 0.30 and 0.82 for predicting no change", "least_change_taken_as_resolved": "0.45 eV"}}}, "warnings": ["Nothing tests how far the two crystals would react in time, or whether this interface could be grown. Other faces, endings or oxygen contents can give very different values."], "substrate": {"formula": "ZrH2", "space_group": "I4/mmm", "lattice_lengths_A": [3.508, 3.508, 4.443], "face": "(101)", "cells_in_the_ending": 1, "outer_planes_before_relaxing": "H, Zr at 0.7 Å, H at 1.4 Å, H at 2.8 Å", "on_the_relaxed_bare_face": "each element's outermost atom lies at a depth of 0.0 Å for H and 0.9 Å for Zr", "bare_work_function_eV": 3.81}, "film": {"formula": "Au", "space_group": "Fm-3m", "lattice_lengths_A": [4.112, 4.112, 4.112], "face": "(111)", "cells_in_the_ending": 1, "outer_planes_before_relaxing": "Au, Au at 2.4 Å", "note": "The lattice lengths are the unstrained crystal's, and the bare levels the strained film's.", "bare_work_function_eV": 5.21}, "fit": "4 cells of Au(111) on 3 of ZrH₂(101), with [1-10] along [10-1], in 29.8 Å² and 56 atoms; the film is strained by +4.5% and −2.6% in the plane and −1.3% along its normal", "values": {"work_of_separation_J_per_m2": 2.33, "shortest_distance_across_A": 2.44, "contact_potential_eV": 1.4}, "standard_errors": {}, "definitions": {"work_of_separation_J_per_m2": "The energy to part the interface into two relaxed slabs, with the film still strained.", "shortest_distance_across_A": "The shortest distance between an atom of the substrate and one of the film.", "contact_potential_eV": "The film's work function less the substrate's, on the bare faces that join."}, "search": ["the learned potential PET-MAD, with D3's dispersion, relaxed 32 placings, and has a work of separation of 2.30 J/m² for this one", "ZrH₂ ends, before relaxing and in one cell of its face, in H, Zr at 0.7 Å, H at 1.4 Å, H at 2.8 Å"], "other_endings": [], "bonding": "shortest distance across 2.44 Å (Au–H, the film's atom first); contacts within 1.17 times their covalent radii and 0.7 Å of both atoms' shortest: Au–Zr 26.9 per nm² at 2.79–3.05 Å", "structure": {"cell_A": [[-4.812, 2.982, 0.0], [-0.365, -5.964, 0.0], [0.0, 0.0, 34.56]], "symbols": "H Zr H H Zr H H Zr H H Zr H H Zr H H Zr H H Zr H H Zr H H Zr H H Zr H H Zr H H Zr H Au Au Au Au Au Au Au Au Au Au Au Au Au Au Au Au Au Au Au Au", "substrate_atoms": 36, "positions_from_the_learned_potential_A": [[-0.92, -1.49, 6.63], [-2.55, -0.49, 7.5], [-4.23, 0.55, 8.16], [-2.78, -0.35, 9.53], [-4.45, 0.69, 10.28], [-1.3, -1.26, 10.97], [-4.61, 0.8, 12.35], [-1.46, -1.15, 13.02], [-3.11, -0.13, 13.76], [-1.53, -1.11, 15.12], [-1.69, -3.07, 15.87], [-4.82, 0.93, 16.29], [-2.77, -4.48, 6.63], [-4.03, 2.5, 7.5], [-0.9, 0.55, 8.16], [-4.26, 2.63, 9.53], [-1.12, 0.69, 10.28], [-2.78, 1.72, 10.97], [-1.64, -5.17, 12.35], [-2.94, 1.82, 13.02], [-4.95, -3.12, 13.77], [-3.02, 1.87, 15.12], [-3.16, -0.1, 15.91], [-1.85, -5.03, 16.35], [-4.25, -1.49, 6.63], [-1.07, -3.47, 7.5], [-2.75, -2.43, 8.16], [-1.29, -3.33, 9.53], [-2.97, -2.29, 10.28], [-4.63, -1.26, 10.97], [-3.12, -2.19, 12.35], [-4.78, -1.16, 13.02], [-1.62, -3.12, 13.76], [-4.85, -1.1, 15.12], [-5.02, -3.06, 15.88], [-3.34, -2.06, 16.34], [-3.85, 1.7, 27.93], [-3.15, 0.15, 25.54], [-2.62, -4.37, 23.2], [-3.98, 1.57, 20.88], [-3.33, 0.04, 18.67], [-1.44, 0.21, 27.93], [-0.74, -1.34, 25.54], [-5.03, -2.88, 23.2], [-1.53, 0.07, 20.83], [-1.01, -1.42, 18.26], [-4.03, -1.28, 27.93], [-3.33, -2.83, 25.54], [-2.44, -1.39, 23.2], [-4.13, -1.5, 20.86], [-3.39, -3.18, 18.35], [-1.62, -2.78, 27.93], [-0.92, -4.32, 25.54], [-4.85, 0.1, 23.2], [-1.7, -2.93, 20.77], [-0.84, -4.45, 18.35]], "relaxed_positions_A": [[-0.92, -1.49, 6.63], [-2.55, -0.49, 7.5], [-4.23, 0.55, 8.16], [-2.78, -0.35, 9.53], [-4.45, 0.69, 10.28], [-1.3, -1.26, 10.97], [-4.61, 0.8, 12.35], [-1.47, -1.14, 13.05], [-3.12, -0.12, 13.73], [-1.49, -1.12, 15.09], [-1.67, -3.06, 15.91], [-4.76, 0.9, 16.14], [-2.77, -4.48, 6.63], [-4.03, 2.5, 7.5], [-0.9, 0.55, 8.16], [-4.26, 2.63, 9.53], [-1.12, 0.69, 10.28], [-2.78, 1.72, 10.97], [-1.66, -5.16, 12.35], [-2.96, 1.85, 13.04], [-4.96, -3.11, 13.78], [-2.99, 1.88, 15.13], [-3.11, -0.11, 15.84], [-1.85, -5.03, 16.17], [-4.25, -1.49, 6.63], [-1.07, -3.47, 7.5], [-2.75, -2.43, 8.16], [-1.29, -3.33, 9.53], [-2.97, -2.29, 10.28], [-4.63, -1.26, 10.97], [-3.13, -2.17, 12.35], [-4.81, -1.14, 13.04], [-1.63, -3.11, 13.77], [-4.85, -1.12, 15.13], [-5.02, -3.09, 15.92], [-3.33, -2.05, 16.16], [-3.81, 1.82, 27.81], [-3.11, 0.28, 25.43], [-2.59, -4.24, 23.09], [-3.98, 1.72, 20.85], [-3.88, 0.3, 18.49], [-1.4, 0.33, 27.81], [-0.7, -1.21, 25.43], [-4.99, -2.75, 23.09], [-1.59, 0.16, 20.72], [-1.46, -1.19, 18.16], [-3.99, -1.16, 27.81], [-3.29, -2.7, 25.43], [-2.4, -1.26, 23.09], [-4.09, -1.37, 20.78], [-3.33, -3.17, 18.36], [-1.59, -2.65, 27.81], [-0.89, -4.19, 25.43], [-4.81, 0.23, 23.09], [-1.66, -2.81, 20.68], [-0.89, -4.59, 18.37]], "largest_force_eV_per_A": 0.057}, "run_times": ["structure search with the learned potential PET-MAD and D3 (56 atoms): 111 s on 16 vCPUs (AMD EPYC).", "r²SCAN+rVV10 relaxation of a slab in our DFT code, 3 runs (20 to 56 atoms): 21 to 151 s each on 16 vCPUs (AMD EPYC).", "r²SCAN+rVV10 single point of a slab in our DFT code, 3 runs (20 to 56 atoms): 22 to 67 s each on 16 vCPUs (AMD EPYC)."]}